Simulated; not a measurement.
{"fragment": "(CH3)3CNH2", "formula": "C4H11N", "face": "Rh(111)", "about": "Part of a network of reactions for the thermal atomic layer deposition of Rh on itself. The slab was cut from the crystal at rev-vdW-DF2's lattice (a = 3.811 Å), and is 6.6 Å thick, with its lowest 50% of atoms held. In rev-vdW-DF2's tests of this slab with Cl, CO and an adatom, a finer k-mesh than the energies' moved an energy of adsorption by up to 0.01 eV (0.6%), a wider cell (where the site was the same) by 0.04 eV (2.1%), and more held layers by 0.06 eV (3.0%), where the percentages are of those energies' mean size. The clean slab has no moment in rev-vdW-DF2, but r²SCAN+rVV10 has a magnetic state that is 3 meV an atom lower, which isn't used.", "method": "Plane-wave PAW DFT. rev-vdW-DF2 made the structures and vibrations, from starts that learned potentials proposed, and r²SCAN+rVV10, optB88-vdW and RPBE are single points on those structures. optB88-vdW is close kin to rev-vdW-DF2, so their agreement shows little, and RPBE has no dispersion, so it binds large fragments too weakly. A star marks what is adsorbed. Each fragment is alone in its cell on a clean face, where a film that grows is crowded and rough. Energies are electronic, with no zero-point energy unless they say so. The slab is Rh64, with its lowest 32 atoms held, in a cell of 1.01 nm² by 25 Å, with a dipole correction. Its k-mesh is 2×2 shifted for structures and 3×3 shifted for energies, which are extrapolated from a Gaussian smearing of 0.2 eV. Each energy had a search for lower electronic states. rev-vdW-DF2's also tested for a magnet, and the other methods have spin only where it found one. Free molecules and solids were relaxed in rev-vdW-DF2 too, in cells and meshes of their own, and each method has one cutoff for them and the slab. Atoms count as bonded within 1.22 times the sum of their covalent radii plus 0.1 Å, and hollows of different stacking aren't told apart. Wavenumbers are with the slab held still, so by the reduced mass the stretch of a bond to one of its atoms is too low, by up to about half where that atom is much the lighter.", "search": "The learned potential PET-MAD relaxed 112 starts, which were made by docking it at random sites. It then tried 96 changes to the lowest. Another learned potential relaxed 144 more starts. DFT relaxed 2 of the proposed structures.", "known_errors": ["Against 9 binding energies of H, O and small molecules on Ru, Rh and Ir, derived from measurements, the mean absolute error was 0.33 eV (29% of the mean size) in rev-vdW-DF2, 0.49 (43%) in r²SCAN+rVV10, 0.33 (29%) in optB88-vdW and 0.29 (25%) in RPBE. In rev-vdW-DF2, all of them were too strong. RPBE's error is mostly that of NH₃ and two alkanes, which it binds too weakly or not at all. In rev-vdW-DF2, 7 differences between them of over 0.2 eV (0.61 on average) were 25% off, and 100% had the right sign. So rev-vdW-DF2 missed our pass mark (0.2 eV and 25%, with differences under 50% off and 85% right in sign). Trends between faces are barely tested. No measured case had a halogen, a precursor or a large ligand, or was on Mo or a compound.", "A random 75 early fragments were searched again, about three times as hard and from another seed. In rev-vdW-DF2 that found a state over 0.1 eV lower (3% of a mean formation energy) in 6 of them, by at most 0.8 eV. The larger ones among them had had about 50 to 65 starts on PET-MAD, where later ones have 112."], "adsorption_energy_eV": {"reaction": "(CH3)3CNH2(g) → (CH3)3CNH2*", "rev-vdW-DF2": -1.44, "r²SCAN+rVV10": -1.67, "optB88-vdW": -1.51, "RPBE": -0.32, "range": "1.35 eV, 109% of their mean size (0.23 eV without RPBE)", "signs": "agree"}, "formation_energy_eV": {"reaction": "4 CH4(g) + NH3(g) → (CH3)3CNH2* + 4 H2(g)", "rev-vdW-DF2": 1.16, "r²SCAN+rVV10": 1.26, "optB88-vdW": 1.09, "RPBE": 3.01, "range": "1.92 eV, 118% of their mean size (0.17 eV without RPBE)", "signs": "agree"}, "desorption": {"about": "Whole, by detailed balance with an ideal gas, assuming that every collision sticks with no barrier, on 15 sites a nm². It may react sooner. The adsorbate's atoms vibrate harmonically on a rigid slab, with imaginary modes and those under 50 cm⁻¹ raised to that, which understates the entropy of what is loosely bound.", "°C": [200, 300, 400], "rev-vdW-DF2_zero_point_change_on_adsorbing_eV": 0.03, "free_energy_of_adsorption_at_10_Pa_eV": {"rev-vdW-DF2": [-0.14, 0.12, 0.37], "r²SCAN+rVV10": [-0.37, -0.11, 0.15], "optB88-vdW": [-0.21, 0.05, 0.3]}, "log10_rate_constant_per_s": {"rev-vdW-DF2": [2.5, 5.0, 6.7], "r²SCAN+rVV10": [0.0, 3.0, 5.0], "optB88-vdW": [1.7, 4.4, 6.2], "range": [2.5, 2.0, 1.7]}, "unbound_at_this_structure_or_too_weakly_bound_for_a_rate_in": ["RPBE"]}, "in_rev-vdW-DF2": {"bonded": "N to 1 Rh", "bonds_to_the_slab_Å": {"N14–Rh(s)": [2.16]}, "own_bonds_Å": {"C1–C5": 1.52, "C5–C6": 1.54, "C5–C10": 1.52, "C5–N14": 1.51}, "bader_charge_e": 0.18, "bader_charges_e": {"C1": 0.01, "C5": 0.31, "C6": 0.02, "C10": 0.01, "N14": -0.93}, "work_function_eV": {"clean": 5.43, "with_it": 4.12}, "d_band_centre_of_the_bonded_atoms_when_clean_eV": -1.77, "largest_move_of_a_slab_atom_Å": 0.14, "wavenumbers_cm-1": "43 49 52 101 132 193 229 274 282 326 358 398 432 528 602 732 856 904 916 922 980 998 1076 1101 1165 1230 1296 1340 1343 1372 1392 1405 1412 1431 1445 1453 1552 2825 2832 2936 2965 2968 3003 3011 3012 3019 3273 3338", "structure_Å": "C1 0.00 0.00 3.28; H2 0.99 0.47 3.29; H3 -0.51 0.30 2.34; H4 -0.59 0.40 4.11; C5 0.09 -1.52 3.38; C6 0.75 -1.92 4.71; H7 1.75 -1.47 4.81; H8 0.14 -1.56 5.56; H9 0.84 -3.01 4.80; C10 -1.28 -2.17 3.26; H11 -1.79 -1.85 2.33; H12 -1.92 -1.86 4.10; H13 -1.22 -3.26 3.26; N14 0.98 -2.04 2.28; H15 1.09 -3.05 2.41; H16 1.93 -1.64 2.41; Rh(s) 0.77 -1.90 0.14"}, "run_times": ["a search for a fragment's poses with the learned potential PET-MAD (80 atoms): 501 s on 16 vCPUs (AMD EPYC).", "relaxations with a learned potential, and not DFT (80 atoms): 22 s on one shared H100.", "rev-vdW-DF2 relaxation of a slab, 3 runs (64 to 80 atoms): 27 to 272 s each on 16 vCPUs (AMD EPYC).", "rev-vdW-DF2 single point on a slab, with a search for lower electronic states, 3 runs (64 to 80 atoms): 18 to 560 s each on 16 vCPUs (AMD EPYC).", "r²SCAN+rVV10 single point on a slab, with a search for lower electronic states, 2 runs (64 to 80 atoms): 101 to 239 s each on 16 vCPUs (AMD EPYC).", "optB88-vdW single point on a slab, with a search for lower electronic states, 2 runs (64 to 80 atoms): 40 to 75 s each on 16 vCPUs (AMD EPYC).", "RPBE single point on a slab, with a search for lower electronic states, 2 runs (64 to 80 atoms): 29 to 62 s each on 16 vCPUs (AMD EPYC).", "rev-vdW-DF2 force constants of an adsorbate by finite differences in the DFT code, 3 runs (80 atoms): 637 to 733 s each on 16 vCPUs (AMD EPYC)."]}